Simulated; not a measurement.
{"formula": "Rb2SeO4", "space_group": "Pnma", "property": "relaxed structure and formation energy", "method": {"name": "r²SCAN", "program": "dft", "known_error": "On oxides and halides in our tests, it missed measured formation enthalpies by 0.07 eV per atom and volumes by 1% on average. Its competing phases and elements may have used one too. Put on one zero, their energies agreed within 0.13 meV per atom in nine of ten, but about one magnetic run in fifty ended in another state."}, "notes": ["The hull is built from a list of measured and predicted phases of these elements, in the same method. Most of those were relaxed by a learned potential and then loosely by DFT, which in a few left the potential's cell as it was.", "A label such as Rb1 counts that element's sites, in the structure's order.", "The formation energy is relative to bcc Rb, trigonal Se and O₂ molecules.", "The gap in r²SCAN is typically 20 to 30% too narrow, by our tests."], "structure": {"cell": {"a": 7.99, "b": 6.145, "c": 10.8}, "sites": [["Rb", "4c", 0.0107, 0.25, 0.2038], ["Rb", "4c", 0.3304, 0.25, 0.9111], ["Se", "4c", 0.2702, 0.25, 0.5791], ["O", "4c", 0.2001, 0.25, 0.435], ["O", "4c", 0.4759, 0.25, 0.5826], ["O", "8d", 0.1979, 0.0308, 0.6494]], "relaxed_in": "r²SCAN", "before_relaxation": {"source": "a measured one from the Crystallography Open Database", "space_group": "Pnma", "cell": {"a": 8.01, "b": 6.18, "c": 10.85}, "sites": [["Rb", "4c", 0.0115, 0.25, 0.2046], ["Rb", "4c", 0.3232, 0.25, 0.9182], ["Se", "4c", 0.2642, 0.25, 0.5845], ["O", "4c", 0.203, 0.25, 0.4421], ["O", "4c", 0.4685, 0.25, 0.5968], ["O", "8d", 0.2003, 0.041, 0.6516]]}}, "values": {"formation_energy_eV_per_atom": -1.547, "energy_above_hull_meV_per_atom": 0, "cohesive_energy_eV_per_atom": 3.75, "band_gap_eV": 4.76, "gap_is_direct": true, "least_direct_gap_eV": 4.76, "density_g_per_cm3": 3.93, "volume_Å3_per_atom": 18.94, "magnetic_order": "none", "dimensions_of_bonding": 3, "is_polar": false, "nearest_neighbours_Å": {"Se–O": 1.64, "Rb–O": 2.83}, "neighbours": {"Rb1": "9 O at 2.88 to 3.34 Å", "Rb2": "10 O at 2.83 to 3.39 Å [1 more O at 3.73 Å]", "Se": "4 O (1 at 1.64 and 3 at 1.65 Å) [SeO₄ tetrahedron]", "O1": "1 Se at 1.65 Å and 5 Rb at 2.90 to 3.39 Å", "O2": "1 Se at 1.64 Å and 4 Rb (1 at 2.83, 1 at 3.11 and 2 at 3.34 Å)", "O3": "1 Se at 1.65 Å and 5 Rb at 2.88 to 3.31 Å"}, "shortest_distances_of_other_pairs_Å": {"Rb–Se": 3.52}, "lowest_mixture_of_other_formulas": [{"formula": "Rb3(SeO4)2", "space_group": "C2/c", "share_of_atoms": 0.531, "formation_energy_eV_per_atom": -1.285, "structure_is_from": "the Materials Project"}, {"formula": "Rb6(SeO5)(SeO4)", "space_group": "P4_12_12", "share_of_atoms": 0.347, "formation_energy_eV_per_atom": -1.473, "structure_is_by_analogy": true}, {"formula": "Rb2SeO3", "space_group": "C2/m", "share_of_atoms": 0.122, "formation_energy_eV_per_atom": -1.58, "structure_is_by_analogy": true}], "energy_above_that_mixture_meV_per_atom": -161}, "measured": ["Measured at an unlisted temperature: a = 8.010 Å, b = 6.180 Å and c = 10.850 Å (The Structure of Crystals 3, 95, 1951; COD 5910181). The relaxed volume is 1.3% smaller. In the measured cell, the relaxed fractional coordinates put every atom within 0.17 Å of its measured place. One Se atom's 4 nearest O in the measured crystal lie at a mean of 1.60 Å, and in the relaxed one the same atoms lie at a mean of 1.65 Å. Either the calculation or the measurement may be at fault, since published coordinates are often much less sure than the cell.", "Measured: density 3.9 g/cm³ (orthorhombic, 273 K).", "Measured: density 3.9 g/cm³ (rhombic).", "Measured: formation enthalpy -1114.2 kJ/mol (298 K).", "Measured: formation enthalpy -1116.5 kJ/mol (powder, 298.15 K, solution calorimetry).", "Measured: volume 19.18 Å³/atom (diffraction)."], "notes_on_the_results": {"notes": ["DFT reaches this structure both by itself and after a learned potential has taken the relaxation's first steps. No distortion of lower symmetry was looked for, except any that an order of spins or orbitals brings, so the crystal may be unstable against one.", "Learned potentials relaxed some other structures of this formula and put them higher, and DFT didn't calculate them, so one may still be lower. The nearest are in space groups Cc and Fddd, and are estimated to lie about 25 and 30 meV per atom higher.", "The relaxed crystal is itself among the listed phases, one from the Materials Project, and the Materials Project or the COD lists a sample in its space group.", "No moments survive from a start with parallel spins.", "The band gap is direct, at Γ."]}, "run_times": {"relaxation_and_ground_state": ["r²SCAN single point, 3 runs (28 atoms): from 16 s to 1.9 min (both of those: 24 k-points, spin-polarised) on 4 vCPUs, summing to 2.5 min.", "r²SCAN relaxation, 2 runs (28 atoms): 19 s (12 k-points, 5 steps) and 46 s (24 k-points, 4 steps) on 4 vCPUs (Intel Xeon).", "r²SCAN single point with band energies, 2 runs (28 atoms, 24 k-points): 11 s (bands at 4 k-points) and 48 s (bands at 42 k-points) on 4 vCPUs.", "Together these used 18 vCPU-minutes."]}}